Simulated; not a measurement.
{"material": "amorphous SiO₂/largely crystalline HfO₂ with an oxide layer of 75% Be and 25% Ge", "family": "dipole layers between amorphous silica and largely crystalline hafnia", "design": {"dopant": "Be", "codopant": "Ge", "share": 25}, "added_cations_1e14_per_cm2": {"Be": 5.44, "Ge": 1.81}, "method": "Learned potentials made this structure. NEP89 quenched the two films, and PET-MAD relaxed them, and then, with every mass set to 25 u, melted the middle of the stack at 5000 K, held it at 3200 K for 4.5 ps, cooled it to 1400 K in 9 ps and then to 100 K, and relaxed it. r²SCAN at 500 eV (PAW, Γ point, dipole correction) then relaxed it for up to 12 steps, towards 0.12 eV/Å. Atoms tagged 0 stayed where the potentials put them, and those tagged 2 moved as one body. The undoped stacks' and crystalline oxides' values were calculated beforehand in the DFT code, with the same PAW files. A threshold shift is the vacuum step of a blank, which is the same stack with a layer of HfO₂, less this stack's.", "check_against_measurements": "This method missed its check: for six elements, differences between mean shifts were 0.32 V off, where 0.25 was allowed and predicting no change gives 0.44. That supports a large change's direction, and not its size. The other quantities are unchecked. No measured shift was compared for Be. No measured shift was compared for Ge.", "limits": "There is no silicon channel, gate metal or fixed charge, and the layer was put at the interface by hand. The potentials have no explicit long-range electrostatics. PET-MAD's energies favour large dipoles more than r²SCAN's do, so it probably exaggerates differences between layers. The slab's free faces can set its gap. The melt's height is fixed by an assumed volume for each oxide, which the added thickness mostly repeats.", "note": "This is one small glass. Its step scatters from glass to glass by 0.6 to 1.2 V, depending on the layer, so only the mean of many is a prediction. A state's shares are as the DFT code divides it among the atoms, and another division would give other shares.", "zero_of_the_shifts": "The blank only adds HfO₂ to HfO₂, which should shift nothing, yet its vacuum step lies 0.26 ± 0.05 V from that of the stack with no layer, for an unknown cause. So the zero of these shifts is unsure by about that much, and those from the blank were mostly more negative than the measured ones.", "threshold_shift_of_all_cells_V": {"mean": 0.095, "standard_error": 0.079, "cells": 124, "mean_from_the_stack_with_no_layer": 0.355}, "r2SCAN": {"vacuum_step_hafnia_less_silica_eV": -1.195, "slab_gap_eV": 4.236, "highest_filled_state_shares": {"Si": 0.02, "O": 0.93, "Hf": 0.01, "Be": 0.03, "Ge": 0.0}, "lowest_empty_state_shares": {"Si": 0.0, "O": 0.39, "Hf": 0.61, "Be": 0.0, "Ge": 0.0}, "threshold_shift_V": -0.646, "largest_force_left_eV_per_angstrom": 0.107, "dopants": {"Be": {"effective_coordination_number": 3.02, "oxygen_bond_angstrom": 1.572, "share_of_its_oxygens_on_Si": 0.27, "share_of_its_oxygens_on_Hf": 0.6}, "Ge": {"effective_coordination_number": 4.09, "oxygen_bond_angstrom": 1.777, "share_of_its_oxygens_on_Si": 0.12, "share_of_its_oxygens_on_Hf": 0.62}}, "Si_O_Si_bridges": 43, "oxygens_on_one_Si": 9, "O_O_bonds": 0}, "structure_from_the_learned_potentials": {"cell_angstrom": [10.5, 10.5, 28.0], "elements": "Si O O O O Si Si O O O Si O Si O O Si Si O Si Si O O O O O O O Si O O Si O O O O O O O Si O Si Si O O Si O Si O O O O Si O O O O Si O O O Si O O Si O O Si O O Si Si Si O O O O Hf O O Hf Hf O O O O O Hf O O O O O Hf O O O Hf O O O O O O Hf O O Hf Hf Hf O O O O O Hf O O Hf Hf Hf O O Hf O O Hf O O O O Hf Hf O O Hf O Hf O Hf Hf O Hf Hf O Be Ge Be O Be O O O O O O O Be Be Ge Be O O", "tags": "111110100100100011010101010011010011110010011010100100100001111001011011112111211211121112121122212211112122121221111112222221212122112222122222111111111111111111", "positions_angstrom": [[6.943, 4.23, 14.012], [6.146, 6.942, 11.498], [1.101, 8.118, 13.75], [7.45, 10.383, 11.958], [8.155, 4.78, 13.05], [1.683, 9.349, 5.888], [9.079, 7.01, 9.494], [3.358, 4.165, 8.484], [4.925, 0.256, 5.645], [8.32, 8.226, 10.252], [9.61, 0.079, 6.072], [5.833, 0.377, 8.112], [2.878, 1.982, 11.486], [0.012, 7.313, 8.764], [5.95, 8.423, 5.316], [5.747, 9.278, 8.382], [7.845, 2.236, 9.933], [2.055, 3.348, 11.731], [7.364, 8.308, 6.16], [4.544, 6.305, 11.452], [2.105, 6.207, 7.731], [10.173, 4.03, 11.546], [8.967, 1.576, 5.894], [8.835, 2.706, 17.15], [4.511, 8.769, 7.437], [5.898, 9.259, 9.966], [7.072, 8.589, 7.743], [4.584, 9.181, 5.843], [9.064, 1.472, 10.663], [1.989, 0.682, 11.895], [1.116, 0.447, 8.193], [4.553, 4.788, 11.919], [8.209, 4.13, 6.584], [3.106, 8.949, 5.165], [8.378, 7.916, 12.972], [6.123, 5.607, 14.306], [6.455, 1.5, 10.276], [4.776, 0.009, 11.77], [8.014, 2.541, 6.816], [8.266, 6.064, 8.485], [7.699, 7.444, 11.617], [0.682, 6.831, 7.36], [0.907, 7.991, 6.281], [10.115, 10.14, 12.129], [6.119, 0.054, 10.975], [1.533, 2.036, 8.178], [8.856, 0.755, 12.098], [8.243, 2.182, 8.388], [1.369, 5.117, 9.915], [2.145, 10.183, 7.2], [6.48, 2.259, 6.408], [1.054, 10.036, 11.248], [10.131, 0.107, 7.63], [10.202, 5.732, 6.704], [1.334, 5.936, 12.354], [7.892, 6.78, 5.991], [8.597, 5.654, 6.935], [3.987, 2.076, 7.218], [8.492, 9.428, 5.752], [8.773, 6.126, 10.981], [1.159, 4.623, 11.442], [3.803, 6.326, 9.936], [7.762, 3.753, 10.518], [5.31, 1.259, 6.849], [0.48, 10.253, 5.194], [3.391, 1.972, 9.927], [3.064, 2.584, 8.416], [1.02, 10.374, 9.682], [1.539, 8.498, 11.309], [2.675, 5.5, 9.051], [1.934, 7.456, 12.527], [8.68, 4.541, 11.576], [5.158, 10.25, 14.264], [4.177, 7.579, 15.215], [1.991, 9.225, 21.022], [6.232, 0.762, 16.919], [8.993, 1.656, 15.268], [5.238, 8.821, 17.775], [8.99, 9.225, 21.02], [1.896, 1.352, 18.72], [1.963, 6.854, 18.686], [3.741, 8.898, 22.834], [0.085, 7.839, 18.598], [2.256, 8.6, 17.547], [9.01, 0.104, 17.178], [1.987, 1.252, 20.82], [0.379, 9.389, 17.254], [0.239, 5.322, 19.228], [3.734, 0.296, 19.009], [5.49, 3.973, 21.02], [7.256, 2.653, 18.991], [8.991, 3.977, 21.023], [5.552, 7.02, 18.753], [7.513, 7.882, 18.462], [3.74, 1.206, 22.774], [0.239, 6.458, 22.785], [3.742, 10.338, 21.304], [3.896, 4.714, 15.796], [7.241, 6.457, 22.78], [1.992, 3.976, 21.018], [9.747, 8.282, 16.006], [7.226, 0.087, 19.196], [0.372, 2.642, 15.726], [5.622, 1.432, 18.634], [0.243, 3.647, 22.833], [7.504, 3.555, 15.385], [5.49, 7.752, 22.41], [0.239, 10.34, 21.304], [9.779, 8.931, 14.177], [7.239, 3.647, 22.835], [0.195, 2.578, 18.855], [0.24, 8.9, 22.833], [8.988, 1.253, 20.823], [3.816, 5.381, 18.943], [0.299, 3.993, 17.416], [3.714, 7.829, 19.294], [0.115, 0.215, 14.989], [7.221, 4.06, 17.479], [9.029, 6.545, 18.732], [8.99, 7.753, 22.411], [8.992, 6.504, 20.826], [3.742, 6.456, 22.782], [5.49, 2.501, 22.41], [5.488, 1.252, 20.824], [0.24, 1.206, 22.776], [8.933, 1.414, 18.734], [7.238, 8.898, 22.834], [0.275, 0.033, 19.13], [5.488, 6.5, 20.826], [8.147, 10.39, 14.599], [8.99, 2.501, 22.409], [1.989, 7.754, 22.414], [2.45, 3.039, 17.786], [7.22, 5.38, 19.166], [0.241, 5.092, 21.311], [5.491, 9.223, 21.018], [3.741, 5.09, 21.309], [7.241, 1.205, 22.781], [7.12, 9.474, 17.18], [7.241, 5.088, 21.308], [1.989, 6.504, 20.829], [1.99, 2.501, 22.406], [7.242, 10.339, 21.307], [3.74, 3.647, 22.834], [5.02, 8.827, 15.0], [4.962, 6.092, 15.499], [1.032, 1.244, 15.699], [9.067, 5.206, 17.237], [6.685, 9.944, 14.495], [1.824, 5.423, 17.246], [1.657, 0.557, 16.914], [8.971, 1.877, 13.248], [3.98, 2.115, 12.685], [3.565, 7.255, 12.388], [5.897, 5.92, 17.039], [6.154, 3.105, 13.235], [4.652, 0.659, 13.114], [4.86, 3.448, 12.58], [3.617, 4.318, 17.492], [3.706, 9.042, 18.243], [5.16, 3.293, 17.765], [6.536, 8.698, 15.439]]}, "structure_after_r2SCAN": {"cell_angstrom": [10.5, 10.5, 28.0], "elements": "Si O O O O Si Si O O O Si O Si O O Si Si O Si Si O O O O O O O Si O O Si O O O O O O O Si O Si Si O O Si O Si O O O O Si O O O O Si O O O Si O O Si O O Si O O Si Si Si O O O O Hf O O Hf Hf O O O O O Hf O O O O O Hf O O O Hf O O O O O O Hf O O Hf Hf Hf O O O O O Hf O O Hf Hf Hf O O Hf O O Hf O O O O Hf Hf O O Hf O Hf O Hf Hf O Hf Hf O Be Ge Be O Be O O O O O O O Be Be Ge Be O O", "tags": "111110100100100011010101010011010011110010011010100100100001111001011011112111211211121112121122212211112122121221111112222221212122112222122222111111111111111111", "positions_angstrom": [[7.089, 4.027, 14.017], [6.184, 6.85, 11.497], [1.175, 7.998, 13.754], [7.519, 10.268, 11.948], [8.286, 4.624, 13.065], [1.683, 9.349, 5.888], [9.097, 6.97, 9.506], [3.358, 4.165, 8.484], [4.925, 0.256, 5.645], [8.335, 8.16, 10.286], [9.61, 0.079, 6.072], [5.833, 0.377, 8.112], [2.935, 1.922, 11.487], [0.012, 7.313, 8.764], [5.95, 8.423, 5.316], [5.747, 9.278, 8.382], [7.866, 2.16, 9.939], [2.121, 3.294, 11.727], [7.364, 8.308, 6.16], [4.594, 6.199, 11.461], [2.105, 6.207, 7.731], [10.228, 3.931, 11.48], [8.967, 1.576, 5.894], [8.999, 2.366, 17.144], [4.511, 8.769, 7.437], [5.905, 9.214, 9.96], [7.072, 8.589, 7.743], [4.584, 9.181, 5.843], [9.099, 1.376, 10.627], [2.042, 0.616, 11.875], [1.116, 0.447, 8.193], [4.64, 4.679, 11.915], [8.209, 4.13, 6.584], [3.106, 8.949, 5.165], [8.428, 7.782, 12.984], [6.282, 5.405, 14.326], [6.486, 1.418, 10.31], [4.845, -0.104, 11.827], [8.014, 2.541, 6.816], [8.266, 6.064, 8.485], [7.732, 7.346, 11.632], [0.682, 6.831, 7.36], [0.907, 7.991, 6.281], [10.174, 10.008, 12.065], [6.168, -0.035, 11.005], [1.533, 2.036, 8.178], [8.931, 0.626, 12.049], [8.243, 2.182, 8.388], [1.373, 5.083, 9.9], [2.145, 10.183, 7.2], [6.48, 2.259, 6.408], [1.126, 9.955, 11.225], [10.131, 0.107, 7.63], [10.202, 5.732, 6.704], [1.375, 5.857, 12.336], [7.892, 6.78, 5.991], [8.597, 5.654, 6.935], [3.987, 2.076, 7.218], [8.492, 9.428, 5.752], [8.805, 6.038, 10.976], [1.203, 4.549, 11.419], [3.821, 6.267, 9.96], [7.784, 3.671, 10.536], [5.31, 1.259, 6.849], [0.48, 10.253, 5.194], [3.42, 1.941, 9.914], [3.064, 2.584, 8.416], [1.065, 10.315, 9.662], [1.65, 8.43, 11.309], [2.675, 5.5, 9.051], [2.004, 7.362, 12.522], [8.74, 4.446, 11.562], [5.208, 10.07, 14.322], [4.315, 7.307, 15.248], [2.236, 8.834, 21.018], [6.515, 0.424, 16.911], [9.154, 1.454, 15.233], [5.511, 8.5, 17.815], [9.234, 8.834, 21.017], [2.118, 0.973, 18.698], [2.218, 6.492, 18.695], [3.986, 8.507, 22.831], [0.319, 7.454, 18.591], [2.49, 8.26, 17.582], [9.268, -0.244, 17.221], [2.231, 0.861, 20.817], [0.583, 9.018, 17.3], [0.473, 4.939, 19.23], [3.959, -0.085, 18.991], [5.735, 3.582, 21.017], [7.465, 2.292, 19.005], [9.236, 3.585, 21.02], [5.81, 6.699, 18.773], [7.78, 7.525, 18.443], [3.984, 0.814, 22.771], [0.484, 6.067, 22.781], [3.986, 9.946, 21.3], [4.122, 4.398, 15.807], [7.485, 6.065, 22.776], [2.236, 3.585, 21.015], [9.83, 8.049, 16.006], [7.462, -0.285, 19.188], [0.574, 2.368, 15.74], [5.863, 1.044, 18.624], [0.488, 3.256, 22.83], [7.674, 3.316, 15.365], [5.734, 7.361, 22.407], [0.484, 9.948, 21.301], [9.839, 8.762, 14.194], [7.484, 3.256, 22.832], [0.419, 2.197, 18.819], [0.484, 8.509, 22.83], [9.232, 0.862, 20.82], [4.036, 5.007, 18.948], [0.536, 3.668, 17.419], [3.963, 7.47, 19.306], [0.218, 0.024, 14.881], [7.424, 3.714, 17.488], [9.261, 6.168, 18.737], [9.234, 7.362, 22.407], [9.236, 6.113, 20.823], [3.986, 6.065, 22.779], [5.734, 2.11, 22.406], [5.732, 0.86, 20.82], [0.484, 0.815, 22.773], [9.148, 1.074, 18.734], [7.483, 8.507, 22.831], [0.527, -0.356, 19.146], [5.732, 6.108, 20.823], [8.219, 10.217, 14.67], [9.235, 2.11, 22.406], [2.234, 7.362, 22.41], [2.689, 2.675, 17.803], [7.459, 5.017, 19.16], [0.485, 4.7, 21.308], [5.736, 8.832, 21.015], [3.986, 4.699, 21.305], [7.486, 0.814, 22.777], [7.41, 9.115, 17.147], [7.485, 4.697, 21.305], [2.234, 6.113, 20.826], [2.235, 2.11, 22.403], [7.486, 9.948, 21.303], [3.985, 3.256, 22.83], [5.134, 8.577, 15.002], [5.125, 5.83, 15.539], [1.162, 0.939, 15.688], [9.298, 4.859, 17.231], [6.733, 9.813, 14.604], [2.048, 5.086, 17.245], [1.788, 0.204, 16.882], [9.062, 1.708, 13.23], [4.041, 2.017, 12.688], [3.631, 7.14, 12.419], [6.09, 5.619, 17.056], [6.258, 2.952, 13.211], [4.699, 0.515, 13.178], [4.953, 3.334, 12.581], [3.865, 3.945, 17.494], [3.96, 8.698, 18.265], [5.392, 2.928, 17.758], [6.648, 8.469, 15.414]]}, "run_times": ["melt and quench of 2 cells with the learned potential PET-MAD, 64 runs (162 atoms): 2,275 to 5,627 s each on 4 vCPUs (AMD EPYC, Intel Xeon).", "r²SCAN relaxation, 128 runs (162 atoms): 109 to 960 s each on 16 vCPUs (AMD EPYC, Intel Xeon).", "HSE06 single point, 4 runs (162 atoms): 334 to 816 s each on 16 vCPUs (AMD EPYC, Intel Xeon)."]}